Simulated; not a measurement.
{"formula": "YbCoGe2", "space_group": "Cmcm", "property": "relaxed structure and formation energy", "method": {"name": "r²SCAN", "program": "our DFT code", "known_error": "On alloys and other crystals with few anions or none in our tests, it missed measured formation enthalpies by 0.05 eV per atom and volumes by 1.5% on average."}, "notes": ["A learned potential took the relaxation's first steps, and DFT finished it. No distortion of lower symmetry was looked for, except any that an order of spins or orbitals brings, so the crystal may be unstable against one.", "The values with spin–orbit coupling rest on a further run, with no atom moved. All the others leave it out. In our tests on six compounds, our DFT code and VASP differed by 0.01 eV per atom on average in the coupling's effect on the formation energy.", "The hull is built from a list of measured and predicted phases of these elements, in the same method. Most of those were relaxed by a learned potential and then loosely by DFT, which in a few left the potential's cell as it was.", "In our tests the cohesive energies of 22 transition metals missed by 0.4 eV per atom on average, and a compound carries its elements' errors in proportion.", "The states at the Fermi level are averaged over about 0.1 eV.", "A label such as Ge1 counts that element's sites, in the structure's order.", "The formation energy is relative to fcc Yb, ferromagnetic fcc Co (lower in r²SCAN than its usual form) and diamond Ge.", "r²SCAN binds trivalent Yb too weakly, by about 0.6 eV for each Yb atom beyond its usual error, and divalent YbCl₂ by 0.4, in our tests against measurement. It also puts Yb's filled 4f levels too high, which narrows the gap of a compound of divalent Yb or closes it. r²SCAN puts the magnetic metals Cr, Fe and Co too low in energy beside many of their compounds, so one that has been made can seem unstable, most of all where that element is among its competing phases. In our tests, the formation energies of CoSb, Co₂P, Zr₂Co, HfCo₂, FeGe, FeSi and Cr₃Si lay about 0.1 to 0.2 eV per atom above measured ones, but those of Pt's alloys with Cr or Fe (CrPt₃, FePt, FePt₃ and Fe₃Pt) lay about as far below."], "caution": "Some of these results are doubtful; see the notes after them.", "values": {"formation_energy_eV_per_atom": -0.505, "energy_above_hull_meV_per_atom": 13, "cohesive_energy_eV_per_atom": 4.13, "band_gap_eV": 0.0, "states_at_fermi_level_per_eV_per_atom": 0.86, "unenhanced_sommerfeld_coefficient_mJ_per_K2_per_mol_of_atoms": 2.03, "density_g_per_cm3": 8.94, "volume_Å3_per_atom": 17.51, "magnetic_order": "none", "formation_energy_with_spin_orbit_eV_per_atom": -0.516, "band_gap_with_spin_orbit_eV": 0.0, "states_at_fermi_level_with_spin_orbit_per_eV_per_atom": 1.45, "dimensions_of_bonding": 3, "is_polar": false, "nearest_neighbours_Å": {"Co–Ge": 2.25, "Yb–Ge": 3.09}, "neighbours": {"Yb": "10 Ge (6 at 3.09, 2 at 3.14 and 2 at 3.29 Å) and 4 Co at 3.15 Å", "Co": "5 Ge (1 at 2.25, 2 at 2.33 and 2 at 2.37 Å) and 4 Yb at 3.15 Å", "Ge1": "1 Co at 2.25 Å, 2 Ge at 2.52 Å and 6 Yb (4 at 3.09 and 2 at 3.29 Å)", "Ge2": "4 Co (2 at 2.33 and 2 at 2.37 Å), 4 Ge at 2.91 Å and 4 Yb (2 at 3.09 and 2 at 3.14 Å)"}, "shortest_distances_of_other_pairs_Å": {"Co–Co": 3.7}, "lowest_mixture_of_other_formulas": [{"formula": "Yb2Co3Ge5", "space_group": "C2/c", "share_of_atoms": 0.357, "formation_energy_eV_per_atom": -0.449, "structure_is_by_analogy": true}, {"formula": "YbCo2Ge2", "space_group": "I4/mmm", "share_of_atoms": 0.357, "formation_energy_eV_per_atom": -0.473, "structure_is_from": "the Materials Project"}, {"formula": "Yb3Ge5", "space_group": "P-62m", "share_of_atoms": 0.286, "formation_energy_eV_per_atom": -0.66, "structure_is_from": "the Materials Project"}], "energy_above_that_mixture_meV_per_atom": 13}, "structure": {"cell": {"a": 4.166, "b": 16.548, "c": 4.063}, "sites": [["Yb", "4c", 0, 0.1087, 0.25], ["Co", "4c", 0, 0.319, 0.25], ["Ge", "4c", 0, 0.4548, 0.25], ["Ge", "4c", 0, 0.7505, 0.25]], "relaxed_in": "r²SCAN", "before_relaxation": {"source": "a calculated one from the Materials Project", "space_group": "Cmcm", "cell": {"a": 4.207, "b": 16.775, "c": 4.116}, "sites": [["Yb", "4c", 0, 0.1084, 0.25], ["Co", "4c", 0, 0.3194, 0.25], ["Ge", "4c", 0, 0.4554, 0.25], ["Ge", "4c", 0, 0.7508, 0.25]]}}, "notes_on_the_results": {"notes": ["Learned potentials relaxed some other structures of this formula and put them higher, and DFT didn't calculate them, so one may still be lower. The nearest is in space group Immm, and is estimated to lie about 20 meV per atom higher.", "The relaxed crystal is itself among the listed phases, one from the Materials Project, and the Materials Project or the COD lists a sample in its space group.", "No lower state came from starting with parallel or opposed spins.", "Spin–orbit coupling's change in the states at the Fermi level is so large that it may come from a sharp peak in the density of states, and is then unreliable."]}, "run_times": {"relaxation_and_ground_state": ["Our DFT code, r²SCAN single point, 8 runs (8 atoms): from 20 s (280 k-points, light settings) to 3.7 min (280 k-points, spin-polarised, light settings) on 4 vCPUs (AMD EPYC), summing to 12 min.", "Our DFT code, r²SCAN single point, 4 runs (16 atoms, spin-polarised, light settings): from 74 s to 4.9 min (both of those: 144 k-points) on 16 vCPUs (AMD EPYC), summing to 10 min.", "Our DFT code, r²SCAN relaxation (8 atoms, 270 k-points, 8 steps): 61 s on 16 vCPUs (AMD EPYC).", "Our DFT code, r²SCAN single point with band energies (8 atoms, 320 k-points, bands at 258 k-points): 18 s on 16 vCPUs (AMD EPYC).", "Our DFT code, r²SCAN single point with density of states (8 atoms, 189 k-points, 1,512-point k-mesh for the density of states): 12 s on 16 vCPUs (AMD EPYC).", "Our DFT code, r²SCAN+SOC single point with density of states (8 atoms, 189 k-points, 1,512-point k-mesh for the density of states): 3.5 min on 16 vCPUs (AMD EPYC).", "Together these used 4.8 vCPU-hours."]}}